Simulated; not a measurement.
{"formula": "MnN2F2", "space_group": "C2/m", "property": "phonon spectrum", "method": {"name": "harmonic phonons by finite displacements in r²SCAN+rVV10", "program": "Our DFT code for the forces and phonopy 4.13 for the interpolation, with our own scripts for the force constants and sums", "known_error": "In our tests of r²SCAN, 11 of 136 crystals with a measured structure had an imaginary mode, and in 7 crystals whose lowest mode was at 20i to 73i cm⁻¹, VASP's lay within 9 cm⁻¹ of it."}, "notes": ["The LO–TO splitting is from Born charges and ε∞ found by perturbation theory in our DFT code with PBEsol+U, on the crystal as relaxed in PBEsol+U, with a U of 3.9 eV on Mn, so the longitudinal modes and the highest frequency are less sure than the rest.", "The zone's boundary is listed only where a wave doubles the cell.", "A negative frequency is an imaginary one.", "Wavevectors q are in the reciprocal axes of the conventional cell.", "The remaining notes are on the crystal's structure and ground state.", "Without a U, the gap in r²SCAN+rVV10 of a compound with moments on an open d shell can be several times too narrow.", "r²SCAN+rVV10 can choose the wrong magnetic order, or give one to a crystal that really has none."], "caution": "Some of these results are doubtful; see the notes after them.", "values": {"has_imaginary_modes": null, "highest_frequency_cm-1": 2409, "optical_frequencies_at_gamma_cm-1": [72, 73, 93, 101, 118, 266, 266, 282, 283, 321, 339, 2409], "frequencies_at_zone_boundary_cm-1": {"q = (0, 0, 1/2)": [-8, 16, 44, 62, 63, 82, 108, 123, 266, 266, 282, 283, 339, 379, 2409], "q = (1, 0, 0)": [38, 85, 97, 98, 122, 142, 150, 209, 209, 245, 303, 332, 360, 395, 2408], "q = (1/2, 1/2, 0)": [38, 85, 95, 106, 112, 142, 146, 209, 209, 251, 304, 331, 360, 393, 2407], "q = (1, 0, 1/2)": [39, 71, 96, 97, 130, 146, 150, 207, 211, 243, 304, 332, 360, 393, 2408], "q = (1/2, 1/2, 1/2)": [57, 71, 95, 108, 118, 146, 147, 207, 211, 244, 304, 331, 363, 392, 2407]}, "dispersion_cm-1": {"(ζ, 0, 0)": {"ζ = 0": [0, 0, 0, 72, 73, 93, 101, 118, 266, 266, 283, 321, 339, 418, 2409], "ζ = 1/4*": [-21, 42, 73, 79, 87, 91, 102, 129, 251, 267, 298, 314, 336, 424, 2409], "ζ = 5/12*": [-28, 64, 80, 92, 97, 103, 127, 143, 239, 267, 304, 310, 334, 427, 2409], "ζ = 1/2*": [-25, 72, 77, 100, 104, 107, 137, 157, 233, 266, 299, 315, 335, 426, 2409], "ζ = 3/4*": [28, 75, 88, 101, 125, 129, 146, 197, 217, 254, 298, 327, 346, 412, 2408], "ζ = 1": [38, 85, 97, 98, 122, 142, 150, 209, 209, 245, 303, 332, 360, 395, 2408]}, "(0, ζ, 0)": {"ζ = 0": [0, 0, 0, 72, 73, 93, 101, 118, 266, 266, 282, 321, 339, 419, 2409], "ζ = 1/4*": [-25, 72, 78, 99, 107, 120, 126, 145, 241, 262, 277, 333, 335, 422, 2408], "ζ = 1/2*": [-39, 76, 106, 113, 119, 137, 190, 201, 231, 244, 269, 350, 353, 386, 2407], "ζ = 2/3": [23, 89, 111, 114, 131, 131, 199, 200, 245, 245, 252, 351, 352, 390, 2407], "ζ = 3/4*": [-53, 84, 105, 111, 128, 139, 196, 204, 233, 242, 281, 352, 353, 374, 2408], "ζ = 1": [38, 85, 97, 98, 122, 142, 150, 209, 209, 245, 303, 332, 360, 395, 2408]}, "(0, 0, ζ)": {"ζ = 0": [0, 0, 0, 72, 73, 94, 101, 118, 266, 266, 282, 283, 339, 373, 2409], "ζ = 1/8*": [-3, 6, 15, 70, 72, 93, 102, 119, 266, 266, 282, 283, 339, 374, 2409], "ζ = 1/4*": [-6, 11, 29, 66, 69, 89, 105, 121, 266, 266, 282, 283, 339, 376, 2409], "ζ = 3/8*": [-7, 15, 40, 63, 65, 84, 107, 123, 266, 266, 282, 283, 339, 378, 2409], "ζ = 1/2": [-8, 16, 44, 62, 63, 82, 108, 123, 266, 266, 282, 283, 339, 379, 2409]}}, "density_of_states": {"bin_width_cm-1": 200, "percent_of_modes": [48, 40, 3, 0, 0, 0, 0, 0, 0, 0, 0, 0, 7], "percent_imaginary": 2.6}, "mean_frequency_cm-1": null, "zero_point_energy_meV_per_atom": null, "vibrational_entropy_J_per_K_mol_atoms": null, "isochoric_heat_capacity_J_per_K_mol_atoms": null}, "structure": {"cell": {"a": 5.784, "b": 3.336, "c": 7.535, "beta": 93.8}, "sites": [["Mn", "2a", 0, 0, 0], ["N", "4i", 0.0194, 0, 0.43], ["F", "4i", 0.3229, 0, 0.8776]], "relaxed_in": "r²SCAN+rVV10", "starting_structure": "a calculated one from the Alexandria database"}, "ground_state": {"method": "r²SCAN+rVV10", "program": "our DFT code", "energy_above_hull_meV_per_atom": 70, "magnetic_order": "ferromagnetic", "kind_of_order_is_decided_in_this_method": false}, "notes_on_the_results": {"notes": ["The force constants are from frozen waves at 6 distinct wavevectors, on a superlattice that is at least 6 Å across. One more wave was calculated, where the interpolation was imaginary. 5 further waves were calculated apart, and the interpolation doesn't use them.", "It isn't settled whether any mode is imaginary. The lowest calculated mode is 10i cm⁻¹ at q = (0, 0, 2/5). That mode's stiffness is within the calculation's noise of zero. It has 52% of its kinetic energy on Mn, 36% on F and 12% on N, and moves the atoms mostly along b.", "The optical frequencies at Γ are without the shift of the longitudinal modes, which takes none above the highest.", "The sums over the modes don't count as values, since they need every mode to be real, which is in doubt. With every imaginary mode, which is 2.6% of all, taken as a real one of the same size, the sums over the zone give a mean frequency of 341 cm⁻¹, a zero-point energy of 63.5 meV per atom, and at 298 K an entropy of 31.1 and a heat capacity of 21.2 J/(K·mol of atoms). The lowest gap in the spectrum runs from 427 to 2407 cm⁻¹.", "The forces are those of its calculated ferromagnetic order at 0 K.", "The dispersion's lines are in the reciprocal axes of the conventional cell, and run from Γ up to the wave that doubles the primitive cell. A point with * is interpolated, which is least sure for the lowest branches, and can make a real mode imaginary. At ζ = 0 the longitudinal modes have their shift for that direction. On a superlattice under 10 Å across, a low mode with * can be off by half or more, as one was in our test of HfVGe. A mode with * that lies below the lowest calculated one may be the interpolation's own error. Here the interpolation may well make the lowest modes too soft.", "The remaining notes are on the crystal's structure and ground state.", "The magnetic order is undecided, since the lowest states are too close to rank with confidence."]}, "run_times": {"this_property": ["Our DFT code, r²SCAN+rVV10 single point, 18 runs (5 atoms, spin-polarised): from 16 s to 50 s (both of those: 240 k-points) on 4 vCPUs (Intel Xeon), summing to 8.3 min.", "Our DFT code, r²SCAN+rVV10 single point, 74 runs (spin-polarised): from 8 s (10 atoms, 120 k-points) to 98 s (30 atoms, 48 k-points) on 16 vCPUs (Intel Xeon), summing to 35 min.", "Our DFT code, PBEsol+U single point (5 atoms, 120 k-points, spin-polarised): 6 s on 4 vCPUs (Intel Xeon).", "Our DFT code, PBEsol+U relaxation, 2 runs (5 atoms, 120 k-points, spin-polarised): 15 s (2 steps) and 40 s (16 steps) on 4 vCPUs (Intel Xeon).", "Our DFT code, PBEsol+U relaxation (5 atoms, 484 k-points, spin-polarised, 2 steps): 11 s on 16 vCPUs (Intel Xeon).", "Our DFT code, PBEsol+U single point with band energies, 2 runs (5 atoms, 484 k-points, spin-polarised): 21 s (bands at 17 k-points) and 30 s (bands at 167 k-points) on 4 vCPUs (Intel Xeon).", "Our DFT code, PBEsol+U DFPT permittivity and Born charges with their ground state (5 atoms, 120 k-points, further k-points of its own for the field's response, spin-polarised): 11 s on 16 vCPUs (Intel Xeon).", "phonopy, phonon spectrum and thermal properties from given force constants (5 atoms): 2 s on 4 vCPUs (AMD EPYC).", "phonopy, phonon density of states from given force constants (5 atoms): 1 s on 4 vCPUs (AMD EPYC).", "phonopy, phonon dispersion from given force constants (5 atoms): 1 s on 4 vCPUs (AMD EPYC).", "Together these used 10 vCPU-hours."]}}